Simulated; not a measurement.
{"formula": "Na5TaO5", "space_group": "C2/c", "property": "elastic stiffness", "method": {"name": "r²SCAN, from the stresses under strains of about 1% with the atoms relaxed, at 0 K", "program": "our DFT code", "known_error": "In our tests of r²SCAN on semiconductors and insulators without moments, the bulk modulus was typically 6% from the measured one (167 crystals), and the shear modulus 4%, mostly too high (57)."}, "notes": ["The constants are the independent ones, in Voigt's notation, with x along a and y in the plane of a and b.", "The first three moduli are a polycrystal's, as Hill's means of Reuss's and Voigt's bounds, and they give the sound speeds and the Debye temperature. The hydrostatic bulk modulus is a single crystal's, in the limit of zero pressure. The minimum conductivity is Cahill's estimate of what vibrations alone would carry in the same solid fully disordered, at high temperature, and isn't the crystal's.", "An elastically stable crystal can still have unstable vibrations.", "The values leave out spin–orbit coupling.", "The remaining notes are on the crystal's structure and ground state.", "In a wide-gap oxide of Ti, V, Nb, Ta, Mo or W, the gap in r²SCAN is typically 0 to 15% below the measured edge of absorption, by our tests."], "values": {"bulk_modulus_GPa": 61.5, "shear_modulus_GPa": 31.9, "young_modulus_GPa": 81.6, "poisson_ratio": 0.28, "elastically_stable": true, "elastic_constants_GPa": {"C11": 130, "C12": 44.4, "C13": 26.1, "C22": 78.3, "C23": 53.5, "C33": 103, "C44": 37.1, "C55": 42.4, "C66": 33.3, "C15": 0.7, "C25": -10.8, "C35": -1.4, "C46": 8.5}, "density_g_per_cm3": 4.09, "hydrostatic_bulk_modulus_GPa": 61.0, "bulk_modulus_bounds_GPa": [61.0, 62.1], "shear_modulus_bounds_GPa": [28.7, 35.0], "universal_anisotropy_index": 1.1, "bulk_over_shear_modulus": 1.93, "young_moduli_along_x_y_z_GPa": [103, 40.3, 65.6], "linear_compressibilities_along_x_y_z_per_TPa": [4.21, 7.35, 4.84], "longitudinal_sound_speed_km_per_s": 5.05, "transverse_sound_speed_km_per_s": 2.79, "mean_sound_speed_km_per_s": 3.11, "debye_temperature_K": 385, "minimum_lattice_thermal_conductivity_W_per_m_K": 1.0}, "structure": {"cell": {"a": 6.264, "b": 10.199, "c": 9.984, "beta": 106.72}, "sites": [["Na", "4e", 0, 0.1699, 0.25], ["Na", "8f", 0.166, 0.3413, 0.0786], ["Na", "8f", 0.1705, 0.1147, 0.5492], ["Ta", "4e", 0, 0.5922, 0.25], ["O", "4e", 0, 0.4067, 0.25], ["O", "8f", 0.1318, 0.3286, 0.6182], ["O", "8f", 0.2033, 0.1068, 0.1047]], "relaxed_in": "r²SCAN", "starting_structure": "a calculated one from the Materials Project"}, "ground_state": {"method": "r²SCAN", "program": "our DFT code", "energy_above_hull_meV_per_atom": 0, "magnetic_order": "none"}, "notes_on_the_results": {"notes": ["The remaining notes are on the crystal's structure and ground state.", "An estimate puts this formula's other structure higher. It rests on a stored DFT result in ABINIT's r²SCAN, shifted by a fit to the scale of our DFT code's r²SCAN. Only the shift depends on a structure that a learned potential relaxed."]}, "run_times": {"this_property": ["Our DFT code, r²SCAN relaxation in a fixed cell for the elastic constants, 9 runs (22 atoms, 63 k-points): from 10 s (2 steps) to 34 s (5 steps) on 16 vCPUs (AMD EPYC), summing to 2.7 min."]}}